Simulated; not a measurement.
{"formula": "Rb3SrCa2Cl9", "space_group": "P-3m1", "property": "effective masses", "method": {"name": "r²SCAN+rVV10 without spin–orbit coupling or phonons, as the bare bands' conductivity masses, averaged over each edge's carriers at 300 K", "program": "The DFT code and BoltzTraP2 26.3.1", "known_error": "In our tests against HSE06 with spin–orbit coupling, r²SCAN's mean masses were 8% off for the electrons of 12 semiconductors and 13% off for the holes of nine, which were mostly too light."}, "notes": ["A carrier's mass is the harmonic mean over directions.", "The distance to the next band is the least at one k-point, among the states within 0.1 eV of the edge.", "Spin–orbit coupling splits a degenerate valence top, and can make the holes' density-of-states mass lighter.", "The remaining notes are on the crystal's structure and ground state.", "The gap of a halide in r²SCAN+rVV10 is typically 25 to 35% too narrow, by our tests."], "structure": {"cell": {"a": 7.641, "c": 9.459}, "sites": [["Rb", "1a", 0, 0, 0], ["Rb", "2d", "1/3", "2/3", 0.3151], ["Sr", "1b", 0, 0, 0.5], ["Ca", "2d", "1/3", "2/3", 0.8388], ["Cl", "3e", 0.5, 0, 0], ["Cl", "6i", 0.1692, 0.8308, 0.6769]], "relaxed_in": "r²SCAN+rVV10", "starting_structure": "a calculated one from the Alexandria database"}, "values": {"electron_mass_mₑ": 0.45, "electron_masses_by_direction_mₑ": {"in the ab plane": 0.45, "along c": 0.44}, "electron_density_of_states_mass_mₑ": 0.44, "effective_density_of_conduction_states_at_300_K_per_cm3": 7.4e+18, "conduction_bottom_at": "Γ", "distance_to_the_next_conduction_band_eV": 0.71, "hole_mass_mₑ": 2.5, "hole_masses_by_direction_mₑ": {"in the ab plane": 2.4, "along c": 2.7}, "hole_density_of_states_mass_mₑ": 8.9, "effective_density_of_valence_states_at_300_K_per_cm3": 6.6e+20, "valence_top_at": "A", "distance_to_the_next_valence_band_eV": 0.0}, "ground_state": {"method": "r²SCAN+rVV10", "program": "dft", "energy_above_hull_meV_per_atom": 48, "magnetic_order": "none"}, "notes_on_the_results": {"notes": ["Two bands meet at the valence top, to within 5 meV."]}, "run_times": {"this_property": ["r²SCAN+rVV10 single point with band energies, 6 runs (15 atoms, 18 k-points): from 9 s (bands at 24 k-points) to 29 s (bands at 320 k-points) on 16 vCPUs (Intel Xeon), summing to 2.1 min.", "BoltzTraP2, band interpolation and Boltzmann transport (15 atoms, 10 bands, 433 irreducible k-points): 11 s on 4 vCPUs (AMD EPYC).", "Together these used 35 vCPU-minutes."]}}